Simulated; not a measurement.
{"material": "YCo2Si2", "structure_type": "ThCr2Si2 type", "space_group": "I4/mmm (139)", "method": "Plane-wave PAW DFT, on a perfect, fully ordered crystal. r²SCAN, PBEsol and RPBE each relaxed it at 0 K within its space group, and searched its primitive cell for a lower electronic or magnetic state. Each keeps its own lattice. The main method is r²SCAN, whose lattice and moments any further method takes, with no such search. Spin–orbit coupling is left out unless it's named. Each film or square line is a flawless single crystal at 295 K, with the bulk's bands, and with walls that are assumed to scatter every electron diffusely. Grain boundaries, liners, surface states and confinement are left out, so the narrowest widths only show that model's limit. It's solved in the relaxation-time approximation, in which each state takes the transport time of the nearest patch of the Fermi surface in the bulk's full Boltzmann solution for scattering by phonons. A mean is over 192 evenly spread orientations, as for long grains in series.", "lab_check": "This model passed its lab check on elemental metals' films. With diffuse faces the main method differed from 16 measured rises in resistivity of thin single-crystal films, of 6 elemental metals and nearly all from one laboratory, by 39% on average (12 too low), where our limit for passing is 50%, and gave about half of the one magnet's. It differed from 12 less certain values by a factor of 1.5 on average. An earlier study of this model missed a stricter limit on more films. Lines are unchecked. No compound has a firm check.", "conventional_cell_by_method": {"r²SCAN": {"a_A": 3.8525, "c_A": 9.7246}, "PBEsol": {"a_A": 3.8328, "c_A": 9.6722}, "RPBE": {"a_A": 3.9061, "c_A": 9.8294}}, "primitive_cell_in_r²SCAN": {"vectors_A": [[-1.9262, 1.9262, 4.8623], [1.9262, -1.9262, 4.8623], [1.9262, 1.9262, -4.8623]], "fractional_sites": [["Y", 0.0, 0.0, 0.0], ["Co", 0.25, 0.75, 0.5], ["Co", 0.75, 0.25, 0.5], ["Si", 0.6296, 0.6296, 0.0], ["Si", 0.3704, 0.3704, 0.0]]}, "largest_difference_from_a_fuller_solution_on_the_Cartesian_axes_at_5_to_20_nm_percent": {"r²SCAN": 0.5, "PBEsol": 0.9, "RPBE": 0.8, "r²SCAN with spin–orbit coupling": 0.5}, "widths_nm": [2, 3, 4, 5, 7, 10, 15, 20, 30, 50], "mean_resistivity_uohm_cm": {"r²SCAN": {"bulk": 13.5, "film": [47.9, 37.8, 32.3, 28.9, 24.8, 21.5, 18.8, 17.4, 16.1, 15.0], "line": [91.8, 66.2, 53.3, 45.4, 36.4, 29.5, 24.0, 21.3, 18.5, 16.4]}, "PBEsol": {"bulk": 14.7, "film": [46.9, 37.4, 32.2, 29.0, 25.1, 22.0, 19.6, 18.3, 17.0, 16.0], "line": [86.0, 62.8, 51.0, 43.8, 35.5, 29.2, 24.2, 21.7, 19.3, 17.3]}, "RPBE": {"bulk": 16.0, "film": [49.7, 39.6, 34.2, 30.8, 26.8, 23.6, 21.0, 19.7, 18.4, 17.4], "line": [90.1, 65.9, 53.6, 46.2, 37.5, 31.0, 25.8, 23.2, 20.7, 18.7]}, "r²SCAN with spin–orbit coupling": {"bulk": 13.6, "film": [48.0, 37.8, 32.4, 29.0, 24.8, 21.6, 18.9, 17.5, 16.1, 15.0], "line": [91.8, 66.3, 53.3, 45.5, 36.4, 29.5, 24.1, 21.3, 18.6, 16.5]}}, "least_and_most_of_the_orientations_tried_in_r²SCAN_uohm_cm": {"film": {"5 nm": [14.8, 35.7], "10 nm": [11.6, 26.6], "20 nm": [9.73, 21.5]}, "line": {"5 nm": [22.8, 55.1], "10 nm": [15.4, 36.1], "20 nm": [11.5, 26.2]}}, "by_top_face_in_r²SCAN_uohm_cm": {"(001), with the current along [100]": {"film": {"5 nm": 33.8, "10 nm": 26.1, "20 nm": 21.4}, "line": {"5 nm": 54.3, "10 nm": 35.9, "20 nm": 26.0}}, "(001), with the current at right angles to [100]": {"film": {"5 nm": 33.8, "10 nm": 26.1, "20 nm": 21.4}, "line": {"5 nm": 54.3, "10 nm": 35.9, "20 nm": 26.0}}, "(100), with the current along [010]": {"film": {"5 nm": 33.7, "10 nm": 25.5, "20 nm": 20.9}, "line": {"5 nm": 54.4, "10 nm": 35.9, "20 nm": 26.1}}, "(100), with the current at right angles to [010]": {"film": {"5 nm": 15.5, "10 nm": 11.8, "20 nm": 9.81}, "line": {"5 nm": 23.0, "10 nm": 15.5, "20 nm": 11.6}}, "(110), with the current along [1-10]": {"film": {"5 nm": 29.5, "10 nm": 23.2, "20 nm": 19.7}, "line": {"5 nm": 51.5, "10 nm": 34.0, "20 nm": 25.0}}, "(110), with the current at right angles to [1-10]": {"film": {"5 nm": 14.8, "10 nm": 11.6, "20 nm": 9.73}, "line": {"5 nm": 22.8, "10 nm": 15.4, "20 nm": 11.5}}, "(101), with the current along [010]": {"film": {"5 nm": 34.9, "10 nm": 26.0, "20 nm": 21.1}, "line": {"5 nm": 54.7, "10 nm": 36.1, "20 nm": 26.2}}, "(101), with the current at right angles to [010]": {"film": {"5 nm": 18.7, "10 nm": 14.0, "20 nm": 11.5}, "line": {"5 nm": 28.5, "10 nm": 18.6, "20 nm": 13.7}}, "(111), with the current along [1-10]": {"film": {"5 nm": 31.3, "10 nm": 24.0, "20 nm": 20.1}, "line": {"5 nm": 51.7, "10 nm": 34.2, "20 nm": 25.1}}, "(111), with the current at right angles to [1-10]": {"film": {"5 nm": 17.4, "10 nm": 13.0, "20 nm": 10.7}, "line": {"5 nm": 25.8, "10 nm": 17.1, "20 nm": 12.7}}}, "mean_resistivity_of_a_10_nm_line": {"range_across_methods_as_percent_of_their_mean": 6.0, "over_copper's_in_the_same_functional": {"r²SCAN": 3.63, "PBEsol": 3.64, "RPBE": 3.57, "r²SCAN with spin–orbit coupling": 3.63}}, "mean_resistivity_of_a_5_nm_line": {"range_across_methods_as_percent_of_their_mean": 5.2, "over_copper's_in_the_same_functional": {"r²SCAN": 3.13, "PBEsol": 3.05, "RPBE": 2.99, "r²SCAN with spin–orbit coupling": 3.13}}, "run_times": ["r²SCAN relaxation of the crystal, with a search for lower electronic states, in the DFT code (5 atoms): 345 s on 32 vCPUs (AMD EPYC).", "PBEsol relaxation of the crystal, with a search for lower electronic states, in the DFT code (5 atoms): 151 s on 32 vCPUs (AMD EPYC).", "RPBE relaxation of the crystal, with a search for lower electronic states, in the DFT code (5 atoms): 194 s on 32 vCPUs (AMD EPYC).", "r²SCAN phonons and phonon-limited resistivity, in the DFT code (5 atoms): 1,499 s on 32 vCPUs (AMD EPYC).", "PBEsol phonons and phonon-limited resistivity, in the DFT code (5 atoms): 561 s on 32 vCPUs (AMD EPYC).", "RPBE phonons and phonon-limited resistivity, in the DFT code (5 atoms): 641 s on 32 vCPUs (AMD EPYC).", "r²SCAN with spin–orbit coupling phonons and phonon-limited resistivity, in the DFT code (5 atoms): 399 s on one H100."]}